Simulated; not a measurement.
{"formula": "Sn3GeO5", "space_group": "P2_1", "property": "quasiparticle band gap", "method": {"name": "G₀W₀ from r²SCAN, without phonons or spin–orbit coupling, but for the values that name the coupling", "program": "dft", "known_error": "In our tests on 25 oxides such as SnO₂, CaO and LaAlO₃, G₀W₀ from r²SCAN missed 12 measured band gaps by 0.4 eV on average, either way, and lay 0.3 above 13 edges of absorption."}, "notes": ["For the gap with spin–orbit coupling, each band edge is moved as the coupling moves it in r²SCAN.", "Excitons absorb light below this gap: by some tens of meV in a covalent semiconductor, by up to several tenths of an eV in an oxide, and by 1 to 4 eV where molecular ions or separate groups, such as NO₂⁻ or VO₄³⁻, hold them.", "The DFT code gives the quasiparticle levels, and our own scripts extrapolate them in plane waves and k-points and interpolate them onto a denser mesh of k-points.", "Coordinates of k are in the reciprocal axes of the conventional cell."], "values": {"band_gap_eV": 2.91, "gap_type": "indirect", "valence_top_at": "zone-boundary point k = (0, 0, 0.5)", "conduction_bottom_at": "near k = (0.2, 0, 0.25)", "least_direct_gap_eV": 3.23, "least_direct_gap_at": "near k = (0.1, 0.01, 0.31)", "numerical_error_eV": 0.07, "quasiparticle_weight_at_valence_top": 0.78, "quasiparticle_weight_at_conduction_bottom": 0.8, "gap_between_the_same_states_in_r²SCAN_eV": 1.88, "gap_between_the_same_states_with_bare_exchange_eV": 7.5, "band_gap_with_spin_orbit_eV": 2.89, "least_direct_gap_with_spin_orbit_eV": 3.2}, "structure": {"cell": {"a": 5.392, "b": 10.031, "c": 5.498, "beta": 93.49}, "sites": [["Sn", "2a", 0.0002, 0, 0.0042], ["Sn", "2a", 0.0592, 0.7475, 0.5074], ["Sn", "2a", 0.4724, 0.2474, 0.0554], ["Ge", "2a", 0.4535, 0.0237, 0.5594], ["O", "2a", 0.1711, 0.6674, 0.8574], ["O", "2a", 0.2388, 0.5762, 0.3614], ["O", "2a", 0.2818, 0.0888, 0.799], ["O", "2a", 0.3212, 0.094, 0.2869], ["O", "2a", 0.4235, 0.8492, 0.5583]], "relaxed_in": "r²SCAN", "starting_structure": "a calculated one from the Open Quantum Materials Database"}, "ground_state": {"method": "r²SCAN", "program": "dft", "energy_above_hull_meV_per_atom": 90, "band_gap_eV": 1.88, "band_gap_with_spin_orbit_eV": 1.86, "magnetic_order": "none"}, "notes_on_the_results": {"notes": ["On 16 k-points, with the screening and the empty bands cut off at 100 eV, G₀W₀'s gap is an unconverged 2.64 eV. Extrapolating the mesh, from 8 and 16 points, changes that by 0.00 eV. Extrapolating the basis, by runs with harder PAW files and cutoffs of up to 260 eV on a coarser mesh, and by a remainder that is fitted to higher cutoffs in small cells, changes it by +0.27 eV. An edge lies between the mesh's points, where the correction is interpolated. The numerical error is about ±0.07 eV, mostly from the basis."]}, "run_times": {"this_property": ["G₀W₀@r²SCAN quasiparticle energies with their ground state, 3 runs (18 atoms): from 28 s (4 k-points, 760 bands, 100 eV screening cutoff) to 71 s (4 k-points, 835 bands, 105 eV screening cutoff) on 4 vCPUs (AMD EPYC), summing to 2.7 min.", "G₀W₀@r²SCAN quasiparticle energies with their ground state, 2 runs (18 atoms): 45 s (4 k-points, 1,538 bands, 165 eV screening cutoff) and 66 s (16 k-points, 760 bands, 100 eV screening cutoff) on 16 vCPUs.", "G₀W₀@r²SCAN quasiparticle energies with their ground state (18 atoms, 4 k-points, 2,936 bands, 260 eV screening cutoff): 63 s on 60 vCPUs (AMD EPYC).", "r²SCAN single point with band energies (18 atoms, 36 k-points, bands at 7 k-points): 3 s on one H100 GPU.", "r²SCAN single point with band energies (18 atoms, 36 k-points, bands at 3 k-points): 17 s on 4 vCPUs (Intel Xeon 6975P-C).", "r²SCAN+SOC single point with band energies (18 atoms, 36 k-points, with a search for the band edges over many further k-points): 34 s on 16 vCPUs (Intel Xeon).", "Together these used 1.9 vCPU-hours and 3 s of an H100."]}}